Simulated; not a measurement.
{"formula": "C6H3OP", "space_group": "Pnma", "property": "band gap", "method": {"name": "HSE06, without phonons or spin–orbit coupling, but for the values that name the coupling", "program": "dft", "known_error": "In our tests on crystals of molecules or rare-gas atoms, HSE06's gap was 2 to 4.6 eV narrower than our G₀W₀'s and 3.8 narrower than one measured band gap, though 0.3 above one edge of absorption."}, "structure": {"cell": {"a": 6.759, "b": 9.63, "c": 9.12}, "sites": [["C", "4c", 0.1338, 0.25, 0.4749], ["C", "4c", 0.3086, 0.25, 0.5016], ["C", "8d", 0.11, 0.1078, 0.859], ["C", "8d", 0.1605, 0.0114, 0.783], ["H", "4c", -0.0216, 0.25, 0.4496], ["H", "8d", 0.2082, 0.5748, 0.7169], ["P", "4c", 0.0621, 0.25, 0.9698], ["O", "4c", 0.1815, 0.25, 0.1071]], "relaxed_in": "r²SCAN+rVV10", "starting_structure": "a measured one from the Crystallography Open Database"}, "values": {"band_gap_eV": 4.75, "gap_type": "direct", "valence_top_at": "Γ", "conduction_bottom_at": "Γ", "least_direct_gap_eV": 4.75, "band_gap_with_spin_orbit_eV": 4.75}, "ground_state": {"method": "r²SCAN+rVV10", "program": "dft", "energy_above_hull_meV_per_atom": 800, "band_gap_eV": 3.81, "magnetic_order": "none"}, "notes_on_the_results": {"notes": ["Spin–orbit coupling doesn't change the gap in r²SCAN on this structure, and so is taken not to change HSE06's.", "The remaining notes are on the crystal's structure and ground state.", "Its volume ends 5% smaller than in the measured structure from which it began. The calculation leaves out thermal and zero-point expansion."]}, "run_times": {"this_property": ["HSE06 single point with band energies (44 atoms, 12 k-points, bands at 6 k-points): 26 s on 16 vCPUs (AMD EPYC).", "r²SCAN single point (44 atoms, 16 k-points): 15 s on 4 vCPUs (AMD EPYC).", "r²SCAN single point (44 atoms, 72 k-points): 9 s on 16 vCPUs (AMD EPYC).", "r²SCAN single point with band energies, 2 runs (44 atoms, 16 k-points): 8 s (bands at 9 k-points) and 10 s (bands at 39 k-points) on 16 vCPUs (AMD EPYC).", "r²SCAN+SOC single point with band energies (44 atoms, 16 k-points, with a search for the band edges over many further k-points): 19 s on 16 vCPUs (AMD EPYC).", "Together these used 20 vCPU-minutes.", "Of these, the runs added for a study of the band edges with spin–orbit coupling (methods run: r²SCAN, r²SCAN+SOC) used 13 vCPU-minutes.", "A calculation may also rest on runs that weren't added for it."]}}